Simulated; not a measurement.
{"series": "A metal's adatom takes a ligand from the terrace and desorbs (the metal and its face: Ru on RuAl(110); the atoms of that element that it already has: 3; its other ligands, which are O atoms: 0; the atoms of that element on the cell's terrace: 1)", "what_changes": "the element that it takes", "about": "These values are gathered from the members' own records, and the series may have further members that aren't given here. A pair of members is compared in the methods that have both. The methods disagree on it if two put it in opposite orders, each by more than any stated margin, and it's otherwise too close to tell if one is within that margin. Signs are counted likewise. A percentage is null where the mean size is within the margin. Agreement between methods doesn't show that they're right.", "quantities": [{"quantity": "the reaction energy of the ligand's uptake, to the lowest adsorbed product found, in eV", "methods_and_checks": ["Plane-wave PAW DFT on slabs in the DFT code, with no zero-point terms. A learned potential proposed the structures, r²SCAN+rVV10 converged them, and any other method is a single point on those. This sort of step hasn't been checked against measurements. In a related check of 14 measured bonds of H, O, Cl and I atoms to metals, r²SCAN+rVV10 overbound by a mean 12% (28% in the four with a halogen), where RPBE erred by 5%. RPBE has no dispersion term, so can put a state that dispersion binds, as it does a large adsorbed molecule, far too high. The methods' agreement is therefore also counted without it."], "members": [{"member": "F", "note": "Its own record lists a doubt.", "rev-vdW-DF2": 0.54, "RPBE": 0.62}, {"member": "Cl", "note": "Its own record lists a doubt. It counts from a form of the surface 0.21 eV below the prepared one.", "r²SCAN+rVV10": -0.18, "RPBE": -0.5}]}, {"quantity": "the desorption energy of the lowest adsorbed product found, in eV", "methods_and_checks": ["Plane-wave PAW DFT on slabs in the DFT code, with no zero-point terms. A learned potential proposed the structures, r²SCAN+rVV10 converged them, and any other method is a single point on those. This sort of step hasn't been checked against measurements. In a related check of 14 measured bonds of H, O, Cl and I atoms to metals, r²SCAN+rVV10 overbound by a mean 12% (28% in the four with a halogen), where RPBE erred by 5%. RPBE has no dispersion term, so can put a state that dispersion binds, as it does a large adsorbed molecule, far too high. The methods' agreement is therefore also counted without it."], "members": [{"member": "F", "note": "Its own record lists a doubt.", "r²SCAN+rVV10": 5.21, "rev-vdW-DF2": 5.17, "RPBE": 3.49}, {"member": "Cl", "note": "Its own record lists a doubt.", "r²SCAN+rVV10": 6.32, "rev-vdW-DF2": 6.17, "RPBE": 4.2}], "agreement": {"margin": 0.03, "all methods but RPBE": {"on_each_member's_sign": {"agree": 2, "disagree": 0}, "on_each_pair's_order": {"agree": 1, "disagree": 0}}, "all methods": {"on_each_member's_sign": {"agree": 2, "disagree": 0}, "on_each_pair's_order": {"agree": 1, "disagree": 0}}, "rev-vdW-DF2 against r²SCAN+rVV10": {"on_each_member's_sign": {"agree": 2, "disagree": 0}, "on_each_pair's_order": {"agree": 1, "disagree": 0}, "mean_difference": -0.095, "mean_absolute_difference_as_percent_of_the_mean_size": 1.6, "mean_absolute_difference_in_changes_between_members_as_percent_of_their_mean_size": 9.9}, "RPBE against r²SCAN+rVV10": {"on_each_member's_sign": {"agree": 2, "disagree": 0}, "on_each_pair's_order": {"agree": 1, "disagree": 0}, "mean_difference": -1.92, "mean_absolute_difference_as_percent_of_the_mean_size": 33.3, "mean_absolute_difference_in_changes_between_members_as_percent_of_their_mean_size": 36.0}}}, {"quantity": "the reaction energy, to the product in the gas, in eV", "methods_and_checks": ["Plane-wave PAW DFT on slabs in the DFT code, with no zero-point terms. A learned potential proposed the structures, r²SCAN+rVV10 converged them, and any other method is a single point on those. This sort of step hasn't been checked against measurements. In a related check of 14 measured bonds of H, O, Cl and I atoms to metals, r²SCAN+rVV10 overbound by a mean 12% (28% in the four with a halogen), where RPBE erred by 5%. RPBE has no dispersion term, so can put a state that dispersion binds, as it does a large adsorbed molecule, far too high. The methods' agreement is therefore also counted without it."], "members": [{"member": "F", "note": "Its own record lists a doubt.", "r²SCAN+rVV10": 5.69, "rev-vdW-DF2": 5.72, "RPBE": 4.12}, {"member": "Cl", "note": "Its own record lists a doubt. It counts from a form of the surface 0.21 eV below the prepared one.", "r²SCAN+rVV10": 6.14, "rev-vdW-DF2": 5.69, "RPBE": 3.7}], "agreement": {"margin": 0.03, "all methods but RPBE": {"on_each_member's_sign": {"agree": 2, "disagree": 0}, "on_each_pair's_order": {"agree": 0, "disagree": 0, "too_close_to_tell": 1}}, "all methods": {"on_each_member's_sign": {"agree": 2, "disagree": 0}, "on_each_pair's_order": {"agree": 0, "disagree": 1}}, "rev-vdW-DF2 against r²SCAN+rVV10": {"on_each_member's_sign": {"agree": 2, "disagree": 0}, "on_each_pair's_order": {"agree": 0, "disagree": 0, "too_close_to_tell": 1}, "mean_difference": -0.21, "mean_absolute_difference_as_percent_of_the_mean_size": 4.1, "mean_absolute_difference_in_changes_between_members_as_percent_of_their_mean_size": 106.7}, "RPBE against r²SCAN+rVV10": {"on_each_member's_sign": {"agree": 2, "disagree": 0}, "on_each_pair's_order": {"agree": 0, "disagree": 1}, "mean_difference": -2.0, "mean_absolute_difference_as_percent_of_the_mean_size": 33.9, "mean_absolute_difference_in_changes_between_members_as_percent_of_their_mean_size": 193.3}}}]}